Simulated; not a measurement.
{"formula": "CoPt3Cu2", "space_group": "Cmmm", "property": "relaxed structure and formation energy", "method": {"name": "r²SCAN", "program": "our DFT code", "known_error": "On magnetic metals in our tests, it missed measured formation enthalpies by 0.08 eV per atom and volumes by 2% on average. Its competing phases and elements may have used any of our builds. Put on one zero, their energies agreed within 0.13 meV per atom in nine of ten, but about one magnetic run in fifty ended in another state."}, "notes": ["A learned potential took the relaxation's first steps, and DFT finished it. No distortion of lower symmetry was looked for, except any that an order of spins or orbitals brings, so the crystal may be unstable against one.", "The values with spin–orbit coupling rest on a further run, with no atom moved and the spins started along c. All the others leave it out. In our tests on six compounds, our DFT code and VASP differed by 0.01 eV per atom on average in the coupling's effect on the formation energy.", "The hull is built from a list of measured and predicted phases of these elements, in the same method. Most of those were relaxed by a learned potential and then loosely by DFT, which in a few left the potential's cell as it was.", "In our tests the cohesive energies of 22 transition metals missed by 0.4 eV per atom on average, and a compound carries its elements' errors in proportion.", "The states at the Fermi level are averaged over about 0.1 eV.", "A label such as Pt1 counts that element's sites, in the structure's order.", "The formation energy is relative to ferromagnetic fcc Co (lower in r²SCAN than its usual form), fcc Pt and fcc Cu.", "Our list of phases has no other structure of this formula, so none was compared.", "r²SCAN puts the magnetic metals Cr, Fe and Co too low in energy beside many of their compounds, so one that has been made can seem unstable, most of all where that element is among its competing phases. In our tests, the formation energies of CoSb, Co₂P, Zr₂Co, HfCo₂, FeGe, FeSi and Cr₃Si lay about 0.1 to 0.2 eV per atom above measured ones, but those of Pt's alloys with Cr or Fe (CrPt₃, FePt, FePt₃ and Fe₃Pt) lay about as far below.", "r²SCAN can give a metal moments that are too large, or that the real one lacks, and can choose the wrong order."], "structure": {"cell": {"a": 3.856, "b": 11.589, "c": 7.248}, "sites": [["Co", "4i", 0, 0.1682, 0], ["Pt", "4k", 0, 0, 0.2491], ["Pt", "8n", 0, 0.3334, 0.2473], ["Cu", "2b", 0.5, 0, 0], ["Cu", "2c", 0.5, 0, 0.5], ["Cu", "4j", 0, 0.1674, 0.5]], "relaxed_in": "r²SCAN", "before_relaxation": {"source": "a calculated one from the Alexandria database", "space_group": "Cmmm", "cell": {"a": 3.886, "b": 11.697, "c": 7.294}, "sites": [["Co", "4i", 0, 0.1733, 0], ["Pt", "4k", 0, 0, 0.2444], ["Pt", "8n", 0, 0.3335, 0.2473], ["Cu", "2b", 0.5, 0, 0], ["Cu", "2c", 0.5, 0, 0.5], ["Cu", "4j", 0, 0.1663, 0.5]]}}, "values": {"formation_energy_eV_per_atom": -0.16, "energy_above_hull_meV_per_atom": 15, "cohesive_energy_eV_per_atom": 5.09, "band_gap_eV": 0.0, "states_at_fermi_level_per_eV_per_atom": 0.45, "unenhanced_sommerfeld_coefficient_mJ_per_K2_per_mol_of_atoms": 1.05, "density_g_per_cm3": 15.82, "volume_Å3_per_atom": 13.5, "magnetic_order": "antiferromagnetic", "kind_of_order_is_decided_in_this_method": true, "net_moment_μB_per_formula_unit": 0.0, "formation_energy_with_spin_orbit_eV_per_atom": -0.142, "band_gap_with_spin_orbit_eV": 0.0, "states_at_fermi_level_with_spin_orbit_per_eV_per_atom": 0.49, "dimensions_of_bonding": 3, "is_polar": false, "nearest_neighbours_Å": {"Co–Pt": 2.62, "Pt–Cu": 2.63}, "neighbours": {"Co": "8 Pt (2 at 2.62, 4 at 2.63 and 2 at 2.66 Å), 2 Co at 2.70 Å and 2 Cu at 2.74 Å [cuboctahedron]", "Pt1": "6 Cu (2 at 2.64, 2 at 2.65 and 2 at 2.66 Å), 2 Co at 2.66 Å and 4 Pt at 2.73 Å [cuboctahedron]", "Pt2": "3 Co (1 at 2.62 and 2 at 2.63 Å), 5 Cu (1 at 2.63 and 4 at 2.66 Å) and 4 Pt at 2.73 Å [cuboctahedron]", "Cu1": "8 Pt (4 at 2.63 and 4 at 2.64 Å) and 4 Co at 2.74 Å [cuboctahedron]", "Cu2": "8 Pt (4 at 2.65 and 4 at 2.66 Å) and 4 Cu at 2.73 Å [cuboctahedron]", "Cu3": "8 Pt at 2.66 Å and 4 Cu (2 at 2.72 and 2 at 2.73 Å) [cuboctahedron]"}, "lowest_mixture_of_other_formulas": [{"formula": "CoPt2Cu", "space_group": "P4/mmm", "share_of_atoms": 0.667, "formation_energy_eV_per_atom": -0.17, "structure_is_from": "Alexandria"}, {"formula": "PtCu", "space_group": "R-3m", "share_of_atoms": 0.333, "formation_energy_eV_per_atom": -0.184, "structure_is_from": "the Materials Project"}], "energy_above_that_mixture_meV_per_atom": 15}, "run_times": {"relaxation_and_ground_state": ["The learned potential PET-OMat, first guess at the structure, which DFT may not use (12 atoms): 8 s on 4 vCPUs (Intel Xeon).", "Our DFT code, r²SCAN single point, 2 runs (12 atoms): 17 s (300 k-points, light settings) and 31 s (72 k-points, spin-polarised) on 4 vCPUs (Intel Xeon).", "Our DFT code, r²SCAN single point, 18 runs (spin-polarised): from 8 s (12 atoms, 300 k-points, light settings) to 2.3 min (48 atoms, 72 k-points, light settings) on 16 vCPUs, summing to 11 min.", "Our DFT code, r²SCAN relaxation, 3 runs (spin-polarised): from 22 s (12 atoms, 240 k-points, 5 steps) to 55 s (24 atoms, 144 k-points, 5 steps) on 16 vCPUs (AMD EPYC), summing to 1.9 min.", "Our DFT code, r²SCAN single point with band energies (24 atoms, 324 k-points, bands at 126 k-points, spin-polarised): 1.9 min on 16 vCPUs (AMD EPYC).", "Our DFT code, r²SCAN single point with density of states (24 atoms, 81 k-points, 648-point k-mesh for the density of states, spin-polarised): 61 s on 16 vCPUs (AMD EPYC).", "Our DFT code, r²SCAN+SOC single point with density of states (24 atoms, 81 k-points, 648-point k-mesh for the density of states): 8.9 min on 16 vCPUs (Intel Xeon).", "Together these used 6.6 vCPU-hours."]}}